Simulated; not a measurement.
{"formula": "AgAlSeS", "space_group": "Cc", "property": "point defect", "of": {"defect": "F on Se's site"}, "method": {"name": "HSE06 supercell at one k-point, with the atoms held where r²SCAN left them after a search in PBEsol, and corrected for its size", "program": "VASP 6.6.1, with our DFT code for the band gap and the permittivities, and pydefect 0.10.1 for the correction", "known_error": "Twenty donors' levels were 0.13 eV from measured ones on average, but the eight deeper than 0.1 eV were 0.3 off and the worst 1.2."}, "notes": ["Charges from +1 to −3 were calculated, in a supercell of 48 atoms whose images lie 10.7 Å apart. There, at one mean-value k-point, away from Γ, VASP relaxed 20 defect structures with PBEsol, and then, with r²SCAN, the best at each charge that the defect held. A relaxation stops, often at its first step in the second functional, once it is predicted to gain under 4 meV more in the first or 8 meV in the second, and that gain is counted. One that runs out of steps may have up to 50 meV left. The size correction (after Kumagai and Oba) uses a static permittivity of 7.8 to 8.3 by axis.", "Only the nearest neighbours are listed, so longer bonds may be left out.", "The remaining notes are on the crystal's structure and ground state.", "r²SCAN puts Cu's and Ag's filled d levels too high, so such a compound's gap is typically 0.6 to 1.1 eV too narrow, and can close."], "caution": "Some of these results are doubtful; see the notes after them.", "values": {"host_band_gap_eV": 2.68, "stable_charges": [1, -1], "transition_levels": [{"charges": "+1/-1", "above_valence_band_eV": 2.07, "below_conduction_band_eV": 0.61}]}, "structure": {"cell": {"a": 8.291, "b": 8.303, "c": 6.677, "beta": 127.36}, "sites": [["Ag", "4a", 0, 0.1414, 0], ["Al", "4a", 0.016, 0.3799, 0.5011], ["Se", "4a", 0.1545, 0.1399, 0.747], ["S", "4a", 0.1173, 0.4013, 0.2543]], "relaxed_in": "r²SCAN", "starting_structure": "a calculated one, made by putting other elements into a structure from the Materials Project or the Crystallography Open Database and relaxing it with the learned potential PET-OMat"}, "ground_state": {"method": "r²SCAN", "program": "our DFT code", "energy_above_hull_meV_per_atom": 4, "magnetic_order": "none"}, "notes_on_the_results": {"notes": ["VASP then ran HSE06 on four of the defect's structures and on the perfect cell, with the atoms held. Those are the states that were stable in r²SCAN or might become so, and the hybrid hasn't tested any other charge. The valence-band top is the perfect cell's highest level, moved by r²SCAN's step from its k-point to the true top, and the gap of 2.7 eV is HSE06's by our DFT code.", "As the Fermi level rises through the gap, the defect's charge goes from +1 to −1. (+1/−1) lies 2.07 eV above the valence-band top and 0.61 eV below the conduction-band bottom. It takes more than one electron at once (negative U), and there the charge 0 lies 0.44 eV higher.", "Counting from the valence-band top, the study from r²SCAN's energies, in the same gap, has (+1/−1) at 1.94 eV.", "At a charge of +1, it has 2 Al at 1.86 Å, where Se had 2 Al at 2.39 Å and 2 Ag at 2.68 Å (of which 2 Ag are now 3.72 to 3.88 Å away), and lies 0.9 Å off the site. At a charge of −1, it has 2 Al at 1.75 to 1.99 Å, where Se had 2 Al at 2.39 Å and 2 Ag at 2.68 Å (of which 2 Ag are now 3.01 to 3.17 Å away), and lies 1.5 Å off the site, and 2 Ag atoms have moved 0.9 to 1.0 Å towards the defect's site.", "At a charge of −3 at least one starting structure didn't settle, or rearranged the whole cell, and is left out.", "HSE06 often makes so wide a gap too narrow, by a few tenths of an eV or, in the widest, by over 2 eV, so levels may lie further from one edge or both than is given, and one just inside the true gap may be missed."]}, "run_times": {"this_property": ["Our DFT code, r²SCAN single point (8 atoms, 60 k-points): 10 s on 4 vCPUs (AMD EPYC).", "Our DFT code, HSE06 single point with band energies (8 atoms, 60 k-points, bands at 3 k-points): 54 s on 16 vCPUs (AMD EPYC).", "Our DFT code, r²SCAN single point with band energies (8 atoms, 5×5×5 k-mesh, bands at 4 k-points): 14 s on 4 vCPUs (AMD EPYC).", "Our DFT code, r²SCAN DFPT Γ-point phonons, permittivity and Born charges with their ground state (8 atoms, 80 k-points, further k-points of its own for the field's response): 42 s on 16 vCPUs (AMD EPYC).", "pydefect, finite-size charge corrections, 30 runs: 2 to 5 s each on 4 vCPUs (AMD EPYC), summing to 80 s.", "Its runs, timed or not, include those on the perfect crystal, and the semilocal search for the defect's structures."]}}